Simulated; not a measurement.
{"formula": "ZrTe2Br5", "space_group": "C2/m", "property": "spin–orbit splittings at the band edges", "method": {"name": "r²SCAN with spin–orbit coupling", "program": "dft", "known_error": "In our tests on 11 semiconductors with no atom heavier than tellurium, r²SCAN's split-off energies were typically 5% under the measured ones (in Carrier and Wei, arXiv:cond-mat/0403409), while its gaps are usually too narrow, and its spin splittings have had only one test against measurement (Sakano et al., arXiv:1205.3005)."}, "notes": ["The bands, and so the gap, were made self-consistent with spin–orbit coupling, with no atom moved.", "The crystal has an inversion, which with time reversal keeps every level twofold, so no band's spins are split.", "Coordinates of k are in the reciprocal axes of the conventional cell."], "caution": "The crystal's structure or ground state is in some doubt; see the notes after the results.", "values": {"r²SCAN_gap_without_the_coupling_eV": 1.05, "r²SCAN_gap_with_the_coupling_eV": 1.09, "valence_top_at": "near k = (0.49, 0.51, 0)", "conduction_bottom_at": "zone-boundary point k = (1, 0, −0.5)", "valence_spin_splitting_meV": 0, "valence_spin_splitting_coefficient_α_eV_Å": 0, "conduction_spin_splitting_meV": 0, "conduction_spin_splitting_coefficient_α_eV_Å": 0}, "structure": {"cell": {"a": 13.268, "b": 11.34, "c": 9.547, "beta": 130.52}, "sites": [["Zr", "4g", 0, 0.1857, 0], ["Te", "4h", 0, 0.3335, 0.5], ["Te", "4i", 0.4337, 0, 0.6316], ["Br", "4i", 0.1652, 0, 0.0809], ["Br", "8j", 0.091, 0.164, 0.3385], ["Br", "8j", 0.1807, 0.3313, 0.0997]], "relaxed_in": "r²SCAN+rVV10", "starting_structure": "a calculated one from the Materials Project"}, "ground_state": {"method": "r²SCAN+rVV10", "program": "dft", "energy_above_hull_meV_per_atom": 3, "magnetic_order": "none"}, "notes_on_the_results": {"notes": ["Without the coupling, neither edge is a threefold level that lies clear of the other bands, so no split-off energy is given.", "The remaining notes are on the crystal's structure and ground state.", "In our tests on crystals of molecules, so narrow a gap in r²SCAN+rVV10 was typically 25 to 40% narrower than HSE06's."]}, "run_times": {"this_property": ["r²SCAN single point (16 atoms, 16 k-points): 13 s on 4 vCPUs (AMD EPYC).", "r²SCAN single point (16 atoms, 72 k-points): 10 s on 16 vCPUs (AMD EPYC).", "r²SCAN single point with band energies, 2 runs (16 atoms, 16 k-points): 11 s (bands at 36 k-points) and 14 s (bands at 61 k-points) on 16 vCPUs (AMD EPYC).", "r²SCAN+SOC single point with band energies (16 atoms, 16 k-points, with a search for the band edges over many further k-points): 37 s on 16 vCPUs (AMD EPYC).", "Together these used 20 vCPU-minutes."]}}